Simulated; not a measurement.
{"formula": "Li3Rh2NpSe6", "space_group": "C2/m", "property": "relaxed structure and formation energy", "method": {"name": "r²SCAN", "program": "dft", "known_error": "On compounds of Pa to Cm in our tests, with or without rVV10, it missed over 50 measured formation enthalpies by 0.07 to 0.08 eV per atom and 147 volumes by 2.2% on average."}, "notes": ["A learned potential took the relaxation's first steps, and DFT finished it. No distortion of lower symmetry was looked for, except any that an order of spins or orbitals brings, so the crystal may be unstable against one.", "The values with spin–orbit coupling rest on a further run, with no atom moved and the spins started along c. All the others leave it out. With Pa to Cm we haven't tested the coupling's effect on the formation energy against measurement, and it can differ much between functionals and between programs.", "The hull is built from a list of measured and predicted phases of these elements, in the same method. Most of those were relaxed by a learned potential and then loosely by DFT, which in a few left the potential's cell as it was.", "In our tests the cohesive energies of 22 transition metals missed by 0.4 eV per atom on average, and a compound carries its elements' errors in proportion.", "In our tests the cohesive energies of Th to Cm missed by up to 1 eV per atom.", "A label such as Li1 counts that element's sites, in the structure's order.", "The formation energy is relative to bcc Li, fcc Rh, α-Np and trigonal Se.", "Our list of phases has no other structure of this formula, so none was compared.", "A partly filled 5f shell has several states in r²SCAN, and a calculation can end in one that is up to 0.1 eV per atom above the lowest, with another gap and another ranking of the magnetic orders.", "The moments on neptunium are the spins alone, without the orbital moment, which opposes the spin and is usually as large or larger. The real moments on neptunium, and their order, may be quite different, or they may vanish.", "Neptunium has no stable isotope, so this crystal is radioactive.", "With spin–orbit coupling a gap in r²SCAN is usually too narrow, so it needn't be nearer the real one than the gap without.", "r²SCAN can choose the wrong magnetic order, or give one to a crystal that really has none."], "caution": "Some of these results are doubtful; see the notes after them.", "values": {"formation_energy_eV_per_atom": -1.125, "energy_above_hull_meV_per_atom": 41, "cohesive_energy_eV_per_atom": 4.05, "band_gap_eV": 0.45, "gap_is_direct": false, "least_direct_gap_eV": 0.55, "density_g_per_cm3": 6.57, "volume_Å3_per_atom": 19.73, "magnetic_order": "antiferromagnetic", "kind_of_order_is_decided_in_this_method": true, "net_moment_μB_per_formula_unit": 0.0, "formation_energy_with_spin_orbit_eV_per_atom": -1.11, "band_gap_with_spin_orbit_eV": 0.34, "dimensions_of_bonding": 3, "is_polar": false, "nearest_neighbours_Å": {"Rh–Se": 2.54, "Li–Se": 2.57, "Np–Se": 2.86}, "neighbours": {"Li1": "6 Se (2 at 2.57 and 4 at 2.88 Å, the nearest two 180° apart) [LiSe₆ octahedron, uneven bonds, angles 81 to 99°]", "Li2": "6 Se (2 at 2.62, 2 at 2.83 and 2 at 2.89 Å) [LiSe₆ octahedron, uneven bonds, angles 80 to 101°]", "Rh": "6 Se (2 at 2.54, 2 at 2.55 and 2 at 2.56 Å) [RhSe₆ octahedron, angles 85 to 100°]", "Np": "6 Se at 2.86 Å [NpSe₆ octahedron, angles 86 to 94°]", "Se1": "2 Rh at 2.56 Å, 3 Li (1 at 2.57 and 2 at 2.83 Å) and 1 Np at 2.86 Å", "Se2": "2 Rh at 2.54 and 2.55 Å, 3 Li (1 at 2.62, 1 at 2.88 and 1 at 2.89 Å) and 1 Np at 2.86 Å"}, "shortest_distances_of_other_pairs_Å": {"Li–Li": 3.6, "Rh–Np": 3.73, "Rh–Rh": 3.74, "Li–Np": 3.88, "Li–Rh": 3.91}, "lowest_mixture_of_other_formulas": [{"formula": "LiRhSe2", "space_group": "P-3m1", "share_of_atoms": 0.667, "formation_energy_eV_per_atom": -0.867, "structure_is_from": "OQMD"}, {"formula": "Np2Se3", "space_group": "Pnma", "share_of_atoms": 0.208, "formation_energy_eV_per_atom": -1.964, "structure_is_by_analogy": true}, {"formula": "Li2Se", "space_group": "Fm-3m", "share_of_atoms": 0.125, "formation_energy_eV_per_atom": -1.429, "structure_is_from": "the Materials Project"}], "energy_above_that_mixture_meV_per_atom": 41}, "structure": {"cell": {"a": 6.485, "b": 11.206, "c": 6.866, "beta": 108.36}, "sites": [["Li", "2a", 0, 0, 0], ["Li", "4g", 0, 0.3395, 0], ["Rh", "4h", 0, 0.167, 0.5], ["Np", "2d", 0, 0.5, 0.5], ["Se", "4i", 0.2064, 0, 0.7354], ["Se", "8j", 0.2359, 0.1869, 0.2669]], "relaxed_in": "r²SCAN", "before_relaxation": {"source": "a calculated one from the Alexandria database", "space_group": "C2/m", "cell": {"a": 6.449, "b": 11.132, "c": 6.896, "beta": 108.03}, "sites": [["Li", "2a", 0, 0, 0], ["Li", "4g", 0, 0.3406, 0], ["Rh", "4h", 0, 0.1672, 0.5], ["Np", "2d", 0, 0.5, 0.5], ["Se", "4i", 0.2122, 0, 0.7361], ["Se", "8j", 0.2387, 0.1836, 0.2651]]}}, "notes_on_the_results": {"notes": ["Through its 6 Se, each Li shares edges with 6 Li, 4 Rh and 2 Np, and corners with 4 Rh and 2 Np. Through its 6 Se, Rh shares edges with 6 Li, 3 Rh and 3 Np, and corners with 6 Li. Through its 6 Se, Np shares edges with 6 Li and 6 Rh, and corners with 6 Li.", "Its gap is called direct or indirect in the zone of the magnetic cell, which is twice as large as the crystal's primitive cell and folds its bands. r²SCAN puts the filled 5f levels of neptunium too high and the empty ones too low, so the real gap may be much wider than r²SCAN's.", "Spin–orbit coupling changes the gap by at most a third, and on average narrows the direct gaps by under a third of the least one, so the bands are taken not to be inverted by it. Its band edges weren't searched for again with spin–orbit coupling, so its gap with that may be too wide."]}, "run_times": {"relaxation_and_ground_state": ["The learned potential PET-OMat, first guess at the structure, which DFT may not use (12 atoms): 7 s on 4 vCPUs (AMD EPYC).", "r²SCAN single point, 6 runs (12 atoms, spin-polarised): from 54 s (36 k-points) to 79 s (84 k-points, light settings) on 4 vCPUs (Intel Xeon), summing to 6.8 min.", "r²SCAN single point, 9 runs (spin-polarised): from 14 s (12 atoms, 128 k-points, light settings) to 11 min (24 atoms, 90 k-points) on 16 vCPUs, summing to 24 min.", "r²SCAN relaxation, 2 runs (spin-polarised): 1.8 min (12 atoms, 100 k-points, 7 steps) and 3.4 min (24 atoms, 48 k-points, 4 steps) on 16 vCPUs (Intel Xeon).", "r²SCAN single point with band energies, 4 runs (24 atoms, spin-polarised): from 6.2 min (32 k-points, bands at 13 k-points) to 17 min (90 k-points, bands at 15 k-points) on 16 vCPUs (Intel Xeon), summing to 51 min.", "r²SCAN+SOC single point with band energies (24 atoms, 32 k-points, bands at 13 k-points): 14 min on 16 vCPUs (Intel Xeon).", "Together these used 26 vCPU-hours."]}}